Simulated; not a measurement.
{"formula": "AgCd2GaS4", "space_group": "I-42m", "property": "point defect", "of": {"defect": "Sr on Ag's site"}, "method": {"name": "r²SCAN supercell at one k-point, searched from several starting structures in PBEsol, corrected for its size, and set against HSE06's band edges", "program": "VASP 6.6.1, with our DFT code for the band edges and the permittivity, and pydefect 0.10.1 for the correction"}, "notes": ["Charges from +1 to −1 were calculated, in a supercell of 48 atoms whose images lie 10.7 Å apart. There, at one mean-value k-point, away from Γ, VASP relaxed ten defect structures with PBEsol, and then, with r²SCAN, the best at each charge that the defect held. A relaxation stops, often at its first step in the second functional, once it is predicted to gain under 4 meV more in the first or 8 meV in the second, and that gain is counted. One that runs out of steps may have up to 50 meV left. The size correction (after Kumagai and Oba) uses a static permittivity of 9.0 to 9.2 by axis.", "Only the nearest neighbours are listed, so longer bonds may be left out.", "The remaining notes are on the crystal's structure and ground state.", "r²SCAN puts Cu's and Ag's filled d levels too high, so such a compound's gap is typically 0.6 to 1.1 eV too narrow, and can close."], "caution": "Some of these results are doubtful; see the notes after them.", "structure": {"cell": {"a": 5.829, "c": 11.036}, "sites": [["Ag", "2a", 0, 0, 0], ["Cd", "4d", 0, 0.5, 0.25], ["Ga", "2b", 0, 0, 0.5], ["S", "8i", 0.2292, 0.2292, 0.3834]], "relaxed_in": "r²SCAN", "starting_structure": "a calculated one from the Alexandria database"}, "values": {"host_band_gap_eV": 2.1, "stable_charges": [1, 0], "transition_levels": [{"charges": "+1/0", "above_valence_band_eV": 2.07, "below_conduction_band_eV": 0.03, "kind": "shallow donor"}], "formation_energy_with_fermi_level_at_valence_band_top_eV": {"+1": 0.01, "0": 2.08}, "formation_energy_with_fermi_level_in_mid_gap_eV": 1.06, "growth_for_these_energies": {"favours_the_defect": "most", "chemical_potentials_from_elements_at_0_K_eV": {"Sr": -4.58, "Ag": 0.0}, "in_equilibrium_with": ["elemental Ag", "solid AgGaS₂ from the Materials Project", "solid SrGa₂S₄ from the Materials Project"]}}, "ground_state": {"method": "r²SCAN", "program": "our DFT code", "energy_above_hull_meV_per_atom": 1, "magnetic_order": "none"}, "notes_on_the_results": {"notes": ["Aligned by the mean electrostatic potential, HSE06's valence-band top lies 0.46 eV below r²SCAN's, and its conduction-band bottom 0.21 eV above r²SCAN's, whose gap is 1.43 eV with the supercell's settings. Unless it is said below, a deep level stays put while those edges move, so its depth changes by that edge's shift.", "The level (+1/0) is shallow: no deeper state of its electron was found by a search that began in PBEsol, and a hydrogen-like model with a calculated band mass of 0.18 free-electron masses binds it by roughly 0.029 eV.", "At a charge of +1, it has 4 S at 2.81 Å, where Ag had 4 S at 2.58 Å.", "At a charge of −1 the extra electrons spread widely from each of the search's usual starting structures that settled in PBEsol, whose conduction band lies too low. So four distorted starting structures were relaxed again at a k-point where that band lies 0.67 eV higher. None gave a settled structure with those electrons localised in the gap. A DX centre isn't ruled out.", "Another form of this crystal is 2 meV per atom lower, so this one may be unstable to a distortion that this supercell can't hold."], "on_the_method": {"known_error": "Twenty donors' levels were 0.15 eV from measured ones on average, but the seven deeper than 0.1 eV were 0.4 off and the worst 1.4; formation energies were 0.5 eV off for Schottky and Frenkel pairs, nearly all in halides, and a like calculation of neutral oxygen vacancies was 0.8 eV off."}}, "run_times": {"this_property": ["Our DFT code, r²SCAN single point (8 atoms, 75 k-points): 6 s on 4 vCPUs (AMD EPYC).", "Our DFT code, HSE06 single point with band energies (8 atoms, 75 k-points, bands at 2 k-points): 48 s on 16 vCPUs (AMD EPYC).", "Our DFT code, r²SCAN single point with band energies (8 atoms, 5×5×5 k-mesh, bands at 4 k-points): 8 s on 4 vCPUs (AMD EPYC).", "Our DFT code, r²SCAN DFPT Γ-point phonons, permittivity and Born charges with their ground state (8 atoms, 147 k-points, further k-points of its own for the field's response): 43 s on 16 vCPUs (AMD EPYC).", "pydefect, finite-size charge corrections, 9 runs: 2 s each on 4 vCPUs (AMD EPYC), summing to 18 s.", "Its runs, timed or not, include those on the perfect crystal, and any on an element, but not those behind its hull of competing phases."]}}